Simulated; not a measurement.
{"formula": "CdGaAsS", "space_group": "R3m", "property": "second-order optical susceptibility", "method": {"name": "r²SCAN perturbation theory to third order, for the electrons at low frequency with the ions held", "program": "The DFT code, with our own scripts for the figures over directions", "known_error": "In our tests on CdTe, ZnGeP₂, GaAs and ZnO, whose gaps in r²SCAN are under 1.5 eV, the largest entries were 1.2, 1.2, 1.35 and 3.2 times those measured with infrared light (ZnO's by Zu et al., arXiv:2304.14532), and a smaller entry was far rougher."}, "notes": ["The response has local fields but no excitons, and keeps r²SCAN's own gap, which is about 1.0 eV on its k-mesh, though a mesh can miss the band edges.", "d is half of χ⁽²⁾, in Voigt's notation with x along a and z along c. Symmetry, and Kleinman's at low frequency, gives the entries that aren't listed, and all change sign in the inverted crystal.", "A powder's d is Kurtz and Perry's root mean square over orientations, which ignores phase matching. The largest d is a size, without its sign."], "values": {"powder_d_pm_per_V": 43.5, "largest_d_with_pump_and_harmonic_polarised_alike_pm_per_V": 61.2, "light_polarised_for_that_d": "at θ = 72° from z and φ = −30° from x", "d_pm_per_V": {"d33": -52.7, "d22": 47.8, "d31": 25.8}, "refractive_indices_for_light_polarised": {"across c": 2.957, "along c": 2.798}, "miller_ratio_pm_per_V": 0.106}, "structure": {"cell": {"a": 4.05, "c": 20.212}, "sites": [["Cd", "3a", 0, 0, 0], ["Ga", "3a", 0, 0, 0.4996], ["As", "3a", 0, 0, 0.8709], ["S", "3a", 0, 0, 0.3844]], "relaxed_in": "r²SCAN", "starting_structure": "a calculated one, made by putting other elements into a structure from the Materials Project or the Crystallography Open Database and relaxing it with the learned potential PET-OMat"}, "ground_state": {"method": "r²SCAN", "program": "dft", "energy_above_hull_meV_per_atom": 12, "magnetic_order": "none"}, "notes_on_the_results": {"notes": ["Miller's ratio is the powder's d over the cube of the mean linear susceptibility. The run bounds its own numerical error at 0.16 pm/V in an entry of d.", "The remaining notes are on the crystal's structure and ground state.", "At its size, the gap in r²SCAN is typically 20 to 40% too narrow, by our tests, and can be under half the real one."]}, "run_times": {"this_property": ["r²SCAN DFPT Raman tensors and χ⁽²⁾ with their ground state (4 atoms, 6×6×6 k-mesh, 12×12×12 k-mesh for the density and further k-points of its own for the field's response): 2.2 min on 16 vCPUs (AMD EPYC)."]}}